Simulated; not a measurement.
{"formula": "CsMgPuF6", "space_group": "Imma", "property": "band gap", "method": {"name": "HSE06, without phonons or spin–orbit coupling", "program": "dft", "known_error": "We have no test on such magnets, and in our tests on four magnetic dioxides of actinides HSE06 missed the measured gap by 0.3 eV on average."}, "notes": ["The least direct gap is taken within one spin.", "Spin–orbit coupling, which is left out, splits a partly filled f shell, and may change this gap markedly.", "Coordinates of k are in the reciprocal axes of the conventional cell.", "The remaining notes are on the crystal's structure and ground state.", "A partly filled 5f shell has several states in r²SCAN, and a calculation can end in one that is up to 0.1 eV per atom above the lowest, with another gap and another ranking of the magnetic orders.", "r²SCAN puts the filled 5f levels of plutonium too high and the empty ones too low, so the real gap may be much wider than r²SCAN's, as it was by 1.5 to 2 eV in our tests of three dioxides.", "r²SCAN can choose the wrong magnetic order, or give one to a crystal that really has none."], "caution": "The crystal's structure or ground state is in some doubt; see the notes after the results.", "values": {"band_gap_eV": 3.98, "gap_type": "indirect, but nearly direct", "valence_top_at": "zone-boundary point k = (0, 0, 1)", "conduction_bottom_at": "zone-boundary point k = (0, 0.5, 0.5)", "least_direct_gap_eV": 4.0, "least_direct_gap_at": "zone-boundary point k = (0, 0.5, 0.5)", "band_gap_with_spin_orbit_eV": null}, "structure": {"cell": {"a": 7.446, "b": 7.967, "c": 10.242}, "sites": [["Cs", "4e", 0, 0.25, 0.5896], ["Mg", "4c", 0.25, 0.25, 0.25], ["Pu", "4a", 0, 0, 0], ["F", "4e", 0, 0.25, 0.1859], ["F", "4e", 0, 0.25, 0.8874], ["F", "16j", 0.2364, 0.0703, 0.3842]], "relaxed_in": "r²SCAN", "starting_structure": "a calculated one from the Alexandria database"}, "ground_state": {"method": "r²SCAN", "program": "dft", "energy_above_hull_meV_per_atom": 49, "band_gap_eV": 1.34, "band_gap_with_spin_orbit_eV": 1.19, "magnetic_order": "ferromagnetic", "kind_of_order_is_decided_in_this_method": false}, "notes_on_the_results": {"notes": ["Both edges belong to the majority spin.", "HSE06 with spin–orbit coupling isn't set up here for magnets. The change that the coupling makes in r²SCAN would leave a gap of 3.83 eV, but what it does to this partly filled shell there needn't hold in HSE06.", "The remaining notes are on the crystal's structure and ground state.", "The ground state's moments on plutonium are the spins alone, without the orbital moments that spin–orbit coupling brings. The real moments on plutonium, and their order, may be quite different, or they may vanish.", "The magnetic order is undecided, since the lowest states are too close to rank with confidence."]}, "run_times": {"this_property": ["HSE06 single point with band energies, 2 runs (18 atoms, 3×3×3 k-mesh, bands at 6 k-points, spin-polarised): 3.6 to 4.8 min each on 16 vCPUs (Intel Xeon).", "PBEsol+U single point, 2 runs (18 atoms, 2×2×2 k-mesh, spin-polarised): 20 to 26 s each on 4 vCPUs (Intel Xeon).", "PBEsol+U search for the lowest filling of the orbitals (18 atoms, 2×2×2 k-mesh, spin-polarised, light settings): 1.7 min on 4 vCPUs (Intel Xeon).", "Together these used 2.4 vCPU-hours."]}}